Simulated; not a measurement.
{"formula": "Ti2WGa2", "space_group": "P4/mbm", "property": "plasma frequency and Fermi velocity", "method": {"name": "r²SCAN", "program": "The DFT code and BoltzTraP2 26.3.1", "known_error": "In our tests on 28 metals, its plasma frequencies missed the measured ones by 13% in the median and were mostly too high, most of all in the magnets Fe and FeSn, at 1.7 and 2.6 times the measured."}, "notes": ["BoltzTraP2 interpolated the bands from 140 irreducible k-points. The sums over the Fermi surface are at 300 K, without spin–orbit coupling. The plasma frequency is Drude's, unscreened. All electrons are taken to have one mean free path λ, which isn't calculated. Correlations that make electrons heavier are left out."], "values": {"plasma_frequency_eV": 3.99, "rms_fermi_velocity_1e5_m_per_s": 4.09, "resistivity_times_mean_free_path_1e-16_ohm_m2": 13.1, "lowest_plasma_frequency_eV": 3.54, "highest_plasma_frequency_eV": 4.77, "resistivity_times_mean_free_path_along_best_axis_1e-16_ohm_m2": 9.59, "resistivity_times_mean_free_path_along_worst_axis_1e-16_ohm_m2": 16.1}, "structure": {"cell": {"a": 6.764, "c": 3.398}, "sites": [["Ti", "4g", 0.1771, 0.6771, 0], ["W", "2b", 0, 0, 0.5], ["Ga", "4h", 0.3729, 0.8729, 0.5]], "relaxed_in": "r²SCAN", "starting_structure": "a calculated one from the Alexandria database"}, "ground_state": {"method": "r²SCAN", "program": "dft", "energy_above_hull_meV_per_atom": 77, "magnetic_order": "none"}, "notes_on_the_results": {"notes": ["The plasma frequency is 3.54 eV in the ab plane and 4.77 along c, with a root mean square of 3.99. On their own k-mesh, these sums have 0.57 states per eV and atom at the Fermi level.", "The resistivity times λ is 16.1 × 10⁻¹⁶ Ω m² in the ab plane and 9.59 along c, with a harmonic mean of 13.1."]}, "run_times": {"this_property": ["r²SCAN single point with band energies (10 atoms, 256 k-points, bands at 60 k-points): 15 s on 4 vCPUs (Intel Xeon).", "r²SCAN single point with band energies, 2 runs (10 atoms, 256 k-points): 8 s (bands at 140 k-points) and 9 s (bands at 320 k-points) on 16 vCPUs (AMD EPYC).", "BoltzTraP2, band interpolation and Boltzmann transport, 2 runs (10 atoms, 8 bands): 3 s (60 irreducible k-points) and 3 s (140 irreducible k-points) on 4 vCPUs (AMD EPYC).", "Together these used 5.9 vCPU-minutes."]}}